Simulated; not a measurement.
{"formula": "TaCo4Zn3", "space_group": "I4/mmm", "property": "altermagnetism and spin splitting", "method": {"name": "r²SCAN", "program": "dft", "known_error": "Its classing of a given order agreed with a second analysis for all 137 antiferromagnets in our tests, so it is as sure as the calculated order and structure."}, "notes": ["The values leave out spin–orbit coupling.", "The remaining notes are on the crystal's structure and ground state.", "r²SCAN puts the magnetic metals Cr, Fe and Co too low in energy beside many of their compounds, so one that has been made can seem unstable, most of all where that element is among its competing phases.", "r²SCAN can give a metal moments that are too large, or that the real one lacks, and can choose the wrong order."], "caution": "The crystal's structure or ground state is in some doubt; see the notes after the results.", "values": {"is_altermagnet": false, "largest_spin_moment_within_a_sphere_μB": 1.25, "best_other_order_less_best_altermagnet_meV_per_magnetic_atom": -54}, "structure": {"cell": {"a": 4.144, "c": 11.516}, "sites": [["Ta", "2a", 0, 0, 0], ["Co", "8g", 0, 0.5, 0.1274], ["Zn", "2b", 0, 0, 0.5], ["Zn", "4e", 0, 0, 0.2527]], "relaxed_in": "r²SCAN", "starting_structure": "a calculated one from the Alexandria database"}, "ground_state": {"method": "r²SCAN", "program": "dft", "energy_above_hull_meV_per_atom": 67, "magnetic_order": "antiferromagnetic"}, "notes_on_the_results": {"notes": ["In the calculated order, spins are opposed in all of the Co–Co pairs at 2.82 Å and in 2/5 at 2.93 Å. The real crystal's pattern can be another.", "It isn't an altermagnet, since a translation takes one spin's atoms to the other's, which makes the two spins' bands the same at every k-point. Of the orders that were searched, the best altermagnet lies 54 meV per Co higher. That compares the best order of each sort on the structure and k-points of the search's rougher runs, and so leaves out what each gains by relaxing.", "The remaining notes are on the crystal's structure and ground state.", "In its magnetic order, a distortion strains the crystal by up to 2.1%, which is averaged out in the structure that is given."]}}